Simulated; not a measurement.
{"formula": "Mg4CoIn", "space_group": "Immm", "property": "orbital make-up of the electronic states", "method": {"name": "r²SCAN, with Löwdin's projections of the states", "program": "our DFT code", "known_error": "In our tests on 61 crystals, our DFT code and VASP agreed within 0.05 eV on a centre and 1 point on a share nine times in ten, but another choice of orbitals often changes a share by 10 to 60% of itself, and typically moves a centre by 0.1 eV, or by 0.3 for an early metal's d and 0.7 for a metal's p."}, "notes": ["Our DFT code projects the states on free atoms' orbitals, made orthogonal by Löwdin's method, and our own script averages over energy, so counts and shares are approximate.", "A shell's centre is the mean energy of the middle 80% of its filled states, over all its element's atoms, and its marks are the means around their 10% and 90% points. Its count includes its share of the bonds, so a formally empty shell has one too.", "Energies are from the Fermi level, and states are counted down to −12 eV, or −17 for In 5s and In 5p. A shell may have gaps between its marks, so its centre is a mean and needn't be a level. Weight in a distant band can pull a mark far out, and the centre too.", "Densities of states are of both spins, and are converged to about 5%, except beside narrow peaks and in dips. Those at the Fermi level are averaged over about 0.1 eV, so beside a steep edge they take in its tail.", "The rest of the states lies in shells that aren't named, such as most elements' outer s, or in no orbital, as between the atoms. Most metals' empty p shells aren't projected on, so their neighbours' counts and shares take in part of that weight.", "These states are calculated without spin–orbit coupling, which would split In 5p.", "The remaining notes are on the crystal's structure and ground state.", "r²SCAN puts the magnetic metals Cr, Fe and Co too low in energy beside many of their compounds, so one that has been made can seem unstable, most of all where that element is among its competing phases.", "r²SCAN can give a metal moments that are too large, or that the real one lacks, and can choose the wrong order."], "caution": "The crystal's structure or ground state is in some doubt; see the notes after the results.", "structure": {"cell": {"a": 4.957, "b": 7.201, "c": 13.648}, "sites": [["Mg", "4g", 0, 0.3014, 0], ["Mg", "4i", 0, 0, 0.1735], ["Mg", "8l", 0, 0.2576, 0.3732], ["Co", "4e", 0.2605, 0, 0], ["In", "4j", 0.5, 0, 0.3115]], "relaxed_in": "r²SCAN", "starting_structure": "a calculated one from the Alexandria database"}, "values": {"filled_shells": {"Co 3d": {"electrons_per_atom": 8.1, "centre_eV": -1.86, "lower_mark_eV": -3.3, "upper_mark_eV": -0.6}, "In 5s": {"electrons_per_atom": 1.7, "centre_eV": -5.68, "lower_mark_eV": -7.6, "upper_mark_eV": -2.1}, "In 5p": {"electrons_per_atom": 3.7, "centre_eV": -2.32, "lower_mark_eV": -4.7, "upper_mark_eV": -0.5}}, "states_at_the_fermi_level_per_eV_per_atom": 0.22, "mean_states_per_eV_per_atom_in_ranges_from_the_fermi_level": {"−1.5 to 0 eV": 0.62, "−0.3 to 0 eV": 0.32, "0 to 0.3 eV": 0.29, "0 to 1.5 eV": 0.43}, "shares_at_the_fermi_level_percent": {"In 5p": 41, "Co 3d": 24, "In 5s": 2, "the rest": 34}, "states_at_the_fermi_level_per_eV_per_atom_of_its_element": {"Co 3d": 0.32, "In 5s": 0.025, "In 5p": 0.55}}, "ground_state": {"method": "r²SCAN", "program": "our DFT code", "energy_above_hull_meV_per_atom": 58, "magnetic_order": "antiferromagnetic"}, "notes_on_the_results": {"notes": ["Within 1.5 eV of the Fermi level the density of states, per eV and atom and averaged over about 0.1 eV, is highest (0.86) at −0.65 eV. Within 1.5 eV of the Fermi level it is lowest (0.22) at the Fermi level.", "The remaining notes are on the crystal's structure and ground state.", "In its magnetic order, a distortion shifts atoms by up to 0.02 Å, which is averaged out in the structure that is given."]}, "run_times": {"this_property": ["Our DFT code, r²SCAN single point with density of states (24 atoms, 8×8×8 k-mesh, 14×14×14 k-mesh for the density of states, spin-polarised): 7.8 min on 16 vCPUs (AMD EPYC)."]}}